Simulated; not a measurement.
{"material": "amorphous SiO₂/largely crystalline HfO₂ with an oxide layer of 75% Nb and 25% Mg", "family": "dipole layers between amorphous silica and largely crystalline hafnia", "design": {"dopant": "Mg", "codopant": "Nb", "share": 75}, "added_cations_1e14_per_cm2": {"Mg": 1.81, "Nb": 5.44}, "method": "Learned potentials made this structure. NEP89 quenched the two films, and PET-MAD relaxed them, and then, with every mass set to 25 u, melted the middle of the stack at 5000 K, held it at 3200 K for 4.5 ps, cooled it to 1400 K in 9 ps and then to 100 K, and relaxed it. r²SCAN at 500 eV (PAW, Γ point, dipole correction) then relaxed it for up to 12 steps, towards 0.12 eV/Å. Atoms tagged 0 stayed where the potentials put them, and those tagged 2 moved as one body. The undoped stacks' and crystalline oxides' values were calculated beforehand in the DFT code, with the same PAW files. A threshold shift is the vacuum step of a blank, which is the same stack with a layer of HfO₂, less this stack's.", "check_against_measurements": "This method missed its check: for six elements, differences between mean shifts were 0.32 V off, where 0.25 was allowed and predicting no change gives 0.44. That supports a large change's direction, and not its size. The other quantities are unchecked. No measured shift was compared for Nb.", "limits": "There is no silicon channel, gate metal or fixed charge, and the layer was put at the interface by hand. The potentials have no explicit long-range electrostatics. PET-MAD's energies favour large dipoles more than r²SCAN's do, so it probably exaggerates differences between layers. The slab's free faces can set its gap. The melt's height is fixed by an assumed volume for each oxide, which the added thickness mostly repeats.", "note": "This is one small glass. Its step scatters from glass to glass by 0.6 to 1.2 V, depending on the layer, so only the mean of many is a prediction. A state's shares are as the DFT code divides it among the atoms, and another division would give other shares.", "zero_of_the_shifts": "The blank only adds HfO₂ to HfO₂, which should shift nothing, yet its vacuum step lies 0.26 ± 0.05 V from that of the stack with no layer, for an unknown cause. So the zero of these shifts is unsure by about that much, and those from the blank were mostly more negative than the measured ones. This layer's mean shift is negative from the blank and positive from the stack with no layer, so the calculation doesn't show which way it moves a threshold.", "threshold_shift_of_all_cells_V": {"mean": -0.23, "standard_error": 0.07, "cells": 128, "mean_from_the_stack_with_no_layer": 0.035}, "r2SCAN": {"vacuum_step_hafnia_less_silica_eV": -1.805, "slab_gap_eV": 2.275, "highest_filled_state_shares": {"Si": 0.04, "O": 0.93, "Hf": 0.02, "Nb": 0.0, "Mg": 0.02}, "lowest_empty_state_shares": {"Si": 0.0, "O": 0.34, "Hf": 0.09, "Nb": 0.57, "Mg": 0.01}, "threshold_shift_V": 0.265, "largest_force_left_eV_per_angstrom": 0.101, "dopants": {"Mg": {"effective_coordination_number": 3.91, "oxygen_bond_angstrom": 2.011, "share_of_its_oxygens_on_Si": 0.12, "share_of_its_oxygens_on_Hf": 0.62}, "Nb": {"effective_coordination_number": 5.08, "oxygen_bond_angstrom": 1.951, "share_of_its_oxygens_on_Si": 0.07, "share_of_its_oxygens_on_Hf": 0.81}}, "Si_O_Si_bridges": 43, "oxygens_on_one_Si": 10, "O_O_bonds": 0}, "structure_from_the_learned_potentials": {"cell_angstrom": [10.5, 10.5, 30.0], "elements": "Si O Si O O O O Si Si Si O Si Si O O O O O Si O O O Si Si O O Si O O Si Si O Si O O O O O Si O O Si O O O O O Si Si O O O O Si Si O O O O O O Si Si O O O O Si O Si O O O Hf Hf O Hf Hf O Hf Hf O O O O O O O O O Hf Hf Hf O O O O O O O Hf Hf Hf Hf O O O O Hf O O O Hf O O Hf O O O O O Hf O O O O O Hf O O O O Hf O Hf Hf Hf Hf O O O O O Hf O O O O O O O Nb Nb O O Mg O O Nb Nb O Nb O O O O Nb Mg O", "tags": "1111100100001101100111010101011000010011100001010010110000011100101110112221112112112111112221111212111212121111121222121121221211121111121112211111111111111111111111111", "positions_angstrom": [[6.455, 6.613, 9.974], [10.164, 1.869, 12.166], [1.592, 5.478, 12.061], [3.209, 8.692, 17.973], [7.311, 0.369, 10.165], [4.228, 0.771, 6.255], [3.615, 0.023, 8.61], [0.062, 5.127, 9.742], [8.544, 1.323, 6.371], [1.654, 8.799, 6.876], [7.317, 7.693, 6.352], [6.32, 3.353, 6.407], [8.025, 4.264, 10.883], [7.084, 3.098, 10.308], [10.498, 6.438, 8.796], [7.067, 5.55, 11.034], [0.323, 5.853, 11.139], [3.289, 8.769, 6.706], [4.272, 9.977, 7.225], [6.658, 8.058, 10.621], [0.648, 10.0, 12.299], [8.8, 4.029, 12.28], [1.027, 1.058, 6.087], [5.723, 2.825, 9.471], [3.034, 5.487, 8.272], [5.115, 1.547, 10.27], [7.544, 6.204, 6.995], [0.821, 5.826, 16.672], [8.376, 9.32, 8.236], [6.138, 0.716, 11.232], [6.329, 1.439, 14.178], [3.107, 3.1, 7.381], [0.102, 6.146, 7.217], [7.594, 2.522, 5.823], [7.888, 10.376, 5.955], [6.718, 10.466, 14.665], [9.104, 5.886, 6.688], [1.35, 9.315, 8.417], [2.16, 0.145, 11.966], [9.78, 0.147, 10.187], [1.067, 4.064, 12.708], [2.081, 4.222, 7.917], [1.308, 1.248, 7.692], [0.946, 4.78, 6.909], [2.177, 1.953, 5.308], [1.774, 6.659, 13.115], [8.712, 1.345, 8.016], [5.844, 8.306, 12.03], [7.343, 9.203, 6.956], [6.665, 4.953, 6.415], [5.477, 9.895, 11.871], [1.139, 9.95, 5.828], [1.572, 10.376, 15.035], [3.802, 5.356, 9.734], [8.544, 0.18, 9.14], [5.803, 9.532, 7.347], [6.145, 2.661, 7.886], [0.892, 7.412, 6.567], [7.179, 6.339, 8.574], [6.489, 1.62, 12.57], [1.183, 3.995, 9.283], [9.815, 0.335, 11.809], [2.012, 0.276, 8.804], [4.918, 3.121, 5.57], [2.887, 5.318, 11.077], [10.025, 1.533, 5.726], [2.015, 0.59, 10.406], [10.128, 3.311, 12.913], [4.641, 3.982, 9.666], [3.613, 2.255, 6.081], [4.86, 6.545, 9.735], [8.634, 10.226, 12.678], [2.088, 9.756, 22.843], [9.094, 8.084, 23.973], [0.354, 5.648, 22.365], [1.32, 9.419, 20.217], [9.162, 2.692, 21.62], [8.108, 9.065, 14.203], [9.103, 4.658, 22.87], [2.276, 7.647, 20.186], [5.934, 8.048, 20.293], [7.344, 6.839, 24.101], [9.929, 8.11, 14.196], [7.045, 1.271, 21.518], [5.592, 1.692, 23.547], [7.77, 4.661, 16.333], [4.002, 8.844, 20.495], [5.671, 2.906, 19.683], [9.477, 4.001, 19.711], [7.444, 9.367, 20.248], [3.835, 0.356, 23.38], [7.336, 0.356, 23.392], [5.591, 8.092, 23.966], [0.629, 6.014, 20.439], [3.868, 3.815, 21.199], [8.734, 1.28, 19.745], [2.104, 4.399, 18.863], [3.846, 9.278, 24.683], [8.973, 5.967, 18.245], [9.094, 1.688, 23.563], [1.417, 8.477, 13.888], [8.997, 2.925, 16.188], [4.168, 4.541, 19.04], [3.854, 5.651, 22.363], [3.875, 6.198, 20.329], [2.093, 1.692, 23.545], [7.411, 3.789, 21.234], [2.083, 7.185, 22.166], [2.01, 2.703, 17.739], [3.809, 1.129, 21.495], [6.664, 10.409, 17.469], [6.989, 6.144, 20.339], [2.204, 2.756, 21.765], [5.604, 4.665, 22.86], [2.814, 7.644, 15.185], [0.333, 0.354, 23.39], [5.585, 7.184, 22.161], [3.844, 6.837, 24.104], [0.616, 8.453, 16.367], [0.34, 9.274, 24.692], [9.596, 0.88, 16.22], [9.448, 10.027, 20.313], [7.334, 9.277, 24.692], [9.84, 9.659, 18.423], [2.103, 4.662, 22.862], [0.344, 6.833, 24.11], [7.212, 2.505, 15.075], [7.359, 5.648, 22.363], [0.422, 3.513, 21.643], [0.102, 3.402, 17.447], [5.956, 5.078, 18.006], [5.593, 9.757, 22.831], [6.761, 1.163, 19.105], [7.34, 2.672, 17.803], [7.641, 4.548, 19.178], [5.891, 3.634, 16.265], [5.64, 2.791, 21.799], [2.09, 8.088, 23.972], [4.749, 0.281, 18.849], [3.624, 5.986, 17.535], [0.046, 0.917, 21.478], [9.097, 7.181, 22.165], [9.088, 9.752, 22.846], [2.954, 0.108, 19.756], [5.456, 5.461, 15.416], [2.893, 9.46, 12.778], [5.355, 8.015, 15.874], [9.891, 3.223, 14.502], [5.948, 7.776, 18.264], [4.084, 0.005, 15.971], [2.21, 2.438, 15.682], [6.451, 6.659, 16.674], [2.966, 1.138, 14.715], [4.082, 3.226, 17.425], [1.776, 0.614, 17.83], [9.812, 6.961, 15.972], [6.959, 7.978, 13.196], [9.144, 4.387, 9.72], [0.198, 5.301, 18.633], [2.344, 7.133, 16.959], [4.665, 7.355, 12.457], [0.346, 10.213, 16.946], [1.198, 7.146, 18.572], [7.94, 7.545, 15.97], [2.226, 2.034, 19.774], [2.555, 1.462, 12.87], [5.028, 9.543, 17.197], [4.48, 6.972, 14.282], [4.871, 2.078, 14.695]]}, "structure_after_r2SCAN": {"cell_angstrom": [10.5, 10.5, 30.0], "elements": "Si O Si O O O O Si Si Si O Si Si O O O O O Si O O O Si Si O O Si O O Si Si O Si O O O O O Si O O Si O O O O O Si Si O O O O Si Si O O O O O O Si Si O O O O Si O Si O O O Hf Hf O Hf Hf O Hf Hf O O O O O O O O O Hf Hf Hf O O O O O O O Hf Hf Hf Hf O O O O Hf O O O Hf O O Hf O O O O O Hf O O O O O Hf O O O O Hf O Hf Hf Hf Hf O O O O O Hf O O O O O O O Nb Nb O O Mg O O Nb Nb O Nb O O O O Nb Mg O", "tags": "1111100100001101100111010101011000010011100001010010110000011100101110112221112112112111112221111212111212121111121222121121221211121111121112211111111111111111111111111", "positions_angstrom": [[6.458, 6.663, 9.958], [10.076, 1.984, 12.075], [1.65, 5.478, 12.026], [3.622, 8.723, 17.737], [7.33, 0.399, 10.162], [4.228, 0.771, 6.255], [3.615, 0.023, 8.61], [0.087, 5.145, 9.75], [8.544, 1.323, 6.371], [1.654, 8.799, 6.876], [7.317, 7.693, 6.352], [6.32, 3.353, 6.407], [8.031, 4.332, 10.904], [7.11, 3.155, 10.314], [10.498, 6.438, 8.796], [7.06, 5.611, 11.039], [0.38, 5.9, 11.129], [3.289, 8.769, 6.706], [4.272, 9.977, 7.225], [6.71, 8.124, 10.566], [0.744, 10.25, 12.388], [8.813, 4.161, 12.319], [1.027, 1.058, 6.087], [5.754, 2.864, 9.473], [3.034, 5.487, 8.272], [5.148, 1.597, 10.303], [7.544, 6.204, 6.995], [1.181, 5.874, 16.537], [8.376, 9.32, 8.236], [6.199, 0.779, 11.243], [6.62, 1.572, 14.15], [3.107, 3.1, 7.381], [0.102, 6.146, 7.217], [7.594, 2.522, 5.823], [7.888, 10.376, 5.955], [7.007, 10.6, 14.652], [9.104, 5.886, 6.688], [1.35, 9.315, 8.417], [2.272, 0.138, 11.862], [9.816, 0.152, 10.155], [1.137, 4.025, 12.581], [2.081, 4.222, 7.917], [1.308, 1.248, 7.692], [0.946, 4.78, 6.909], [2.177, 1.953, 5.308], [1.791, 6.58, 13.163], [8.712, 1.345, 8.016], [5.955, 8.369, 12.0], [7.343, 9.203, 6.956], [6.665, 4.953, 6.415], [5.571, 9.961, 11.931], [1.139, 9.95, 5.828], [1.947, 10.407, 14.912], [3.838, 5.4, 9.704], [8.544, 0.18, 9.14], [5.803, 9.532, 7.347], [6.145, 2.661, 7.886], [0.892, 7.412, 6.567], [7.179, 6.339, 8.574], [6.639, 1.705, 12.537], [1.193, 4.004, 9.291], [9.888, 0.419, 11.762], [2.012, 0.276, 8.804], [4.918, 3.121, 5.57], [2.947, 5.363, 11.057], [10.025, 1.533, 5.726], [2.005, 0.686, 10.366], [10.158, 3.394, 12.856], [4.69, 4.035, 9.652], [3.613, 2.255, 6.081], [4.868, 6.617, 9.691], [8.718, 10.239, 12.594], [2.465, 9.824, 22.681], [9.471, 8.152, 23.812], [0.732, 5.716, 22.203], [1.74, 9.498, 20.059], [9.496, 2.784, 21.446], [8.292, 9.105, 14.138], [9.481, 4.726, 22.709], [2.664, 7.71, 20.036], [6.312, 8.133, 20.136], [7.722, 6.907, 23.939], [10.141, 8.238, 14.117], [7.541, 1.381, 21.409], [5.969, 1.76, 23.386], [8.096, 4.812, 16.561], [4.38, 8.9, 20.33], [5.882, 2.704, 19.594], [9.863, 4.142, 19.538], [7.768, 9.524, 20.066], [4.212, 0.425, 23.218], [7.713, 0.424, 23.23], [5.969, 8.161, 23.805], [1.053, 6.115, 20.293], [4.242, 3.873, 21.086], [9.125, 1.347, 19.519], [2.425, 4.455, 18.726], [4.224, 9.347, 24.522], [9.43, 6.23, 18.145], [9.472, 1.756, 23.402], [1.647, 8.468, 13.766], [9.308, 2.885, 16.173], [4.479, 4.504, 18.973], [4.232, 5.719, 22.202], [4.246, 6.237, 20.174], [2.471, 1.76, 23.384], [7.751, 3.888, 20.993], [2.46, 7.253, 22.005], [2.295, 2.754, 17.597], [4.143, 1.152, 21.34], [7.061, 10.394, 17.317], [7.446, 6.309, 20.19], [2.553, 2.825, 21.617], [5.982, 4.733, 22.698], [3.161, 7.652, 14.992], [0.711, 0.422, 23.229], [5.962, 7.252, 21.999], [4.221, 6.905, 23.942], [0.998, 8.471, 16.186], [0.717, 9.342, 24.53], [9.968, 0.929, 16.111], [9.826, 10.135, 20.138], [7.711, 9.345, 24.53], [10.263, 9.686, 18.267], [2.481, 4.73, 22.7], [0.722, 6.901, 23.948], [7.529, 2.665, 14.988], [7.737, 5.717, 22.201], [0.783, 3.586, 21.479], [0.415, 3.479, 17.32], [6.213, 5.058, 18.02], [5.97, 9.825, 22.67], [7.114, 1.146, 18.956], [7.618, 2.666, 17.648], [8.128, 4.838, 18.903], [6.158, 3.633, 16.263], [6.046, 2.851, 21.628], [2.468, 8.156, 23.81], [5.121, 0.243, 18.651], [3.975, 5.977, 17.384], [0.41, 0.995, 21.311], [9.474, 7.249, 22.004], [9.465, 9.82, 22.684], [3.354, 0.184, 19.613], [5.839, 5.448, 15.358], [2.891, 9.248, 12.357], [5.707, 8.012, 15.747], [10.067, 3.32, 14.462], [6.32, 7.802, 18.135], [4.433, 0.04, 15.781], [2.477, 2.524, 15.543], [6.81, 6.648, 16.598], [3.305, 1.211, 14.643], [4.368, 3.228, 17.328], [2.14, 0.664, 17.681], [10.142, 7.016, 15.864], [7.084, 8.036, 13.165], [9.165, 4.422, 9.761], [0.629, 5.416, 18.48], [2.759, 7.173, 16.779], [4.812, 7.365, 12.4], [0.743, 10.23, 16.778], [1.615, 7.233, 18.402], [8.253, 7.56, 15.861], [2.602, 2.115, 19.622], [2.971, 1.324, 12.776], [5.41, 9.566, 16.99], [4.871, 6.925, 14.215], [5.185, 2.22, 14.731]]}, "run_times": ["melt and quench of 2 cells with the learned potential PET-MAD, 64 runs (169 atoms): 3,470 to 7,090 s each on 4 vCPUs (AMD EPYC, Intel Xeon).", "r²SCAN relaxation, 128 runs (169 atoms): 114 to 1,054 s each on 16 vCPUs (AMD EPYC, Intel Xeon).", "HSE06 single point, 4 runs (169 atoms): 475 to 845 s each on 16 vCPUs (AMD EPYC, Intel Xeon)."]}